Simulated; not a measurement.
{"formula": "CsYCdSe3", "space_group": "Cmcm", "property": "point defect", "of": {"defect": "In on Cd's site"}, "method": {"name": "DD-RSH-CAM supercell at one k-point, with the atoms held where r²SCAN+rVV10 left them after a search in PBEsol, and corrected for its size", "program": "VASP 6.6.1, with our DFT code for the band gap and the permittivities, and pydefect 0.10.1 for the correction", "known_error": "Seventeen donors' levels were 0.19 eV from measured ones on average, but the six deeper than 0.1 eV were 0.4 off and the worst 1.7."}, "notes": ["Charges from +1 to −1 were calculated, in a supercell of 48 atoms whose images lie 10.2 Å apart. There, at one mean-value k-point, away from Γ, VASP relaxed twelve defect structures with PBEsol, and then, with r²SCAN+rVV10, the best at each charge that the defect held. A relaxation stops, often at its first step in the second functional, once it is predicted to gain under 4 meV more in the first or 8 meV in the second, and that gain is counted. One that runs out of steps may have up to 50 meV left. The size correction (after Kumagai and Oba) uses a static permittivity of 7.0 to 13.3 by axis.", "VASP then ran DD-RSH-CAM on four of the defect's structures and on the perfect cell, with the atoms held. Those are the states that were stable in r²SCAN or might become so, and the hybrid hasn't tested any other charge. The valence-band top is the perfect cell's highest level, moved by r²SCAN's step from its k-point to the true top, and the gap of 3.8 eV is DD-RSH-CAM's by our DFT code. DD-RSH-CAM's share of exact exchange falls from 100% at short range to 20% at long range, which is the inverse of the crystal's electronic permittivity, and is half way between at 0.4 Å.", "Only the nearest neighbours are listed, so longer bonds may be left out.", "The remaining notes are on the crystal's structure and ground state.", "The gap in r²SCAN+rVV10 is typically 20 to 30% too narrow, by our tests."], "caution": "Some of these results are doubtful; see the notes after them.", "values": {"host_band_gap_eV": 3.78, "stable_charges": [1, -1], "transition_levels": [{"charges": "+1/-1", "above_valence_band_eV": 2.97, "below_conduction_band_eV": 0.81}]}, "structure": {"cell": {"a": 4.247, "b": 15.82, "c": 11.094}, "sites": [["Cs", "4c", 0, 0.2571, 0.25], ["Y", "4a", 0, 0, 0], ["Cd", "4c", 0, 0.5431, 0.25], ["Se", "4c", 0, 0.9407, 0.25], ["Se", "8f", 0, 0.379, 0.5444]], "relaxed_in": "r²SCAN+rVV10", "starting_structure": "a measured one from the Crystallography Open Database"}, "ground_state": {"method": "r²SCAN+rVV10", "program": "our DFT code", "energy_above_hull_meV_per_atom": 0, "magnetic_order": "none"}, "notes_on_the_results": {"notes": ["As the Fermi level rises through the gap, the defect's charge goes from +1 to −1. (+1/−1) lies 2.97 eV above the valence-band top and 0.81 eV below the conduction-band bottom. It takes more than one electron at once (negative U), and there the charge 0 lies 0.16 eV higher.", "Counting from the valence-band top, the study from r²SCAN+rVV10's energies, in HSE06's gap of 3.1 eV, has (+1/0) at 2.23 eV; (0/−1) unsettled at 2.61 eV. That puts (+1/0) 0.91 eV below HSE06's conduction-band bottom. That study's energy at a charge of 0 isn't plain r²SCAN's, whose self-interaction tends to spread a carrier. The trapped electron's energy is taken from its orbital, as calculated in the same structure without that carrier. Not all of that study's levels are settled.", "At a charge of +1, it has 4 Se at 2.53 to 2.60 Å, where Cd had 4 Se at 2.59 to 2.67 Å. At a charge of −1, it has 4 Se at 2.86 to 2.97 Å, where Cd had 4 Se at 2.59 to 2.67 Å, and lies 0.9 Å off the site.", "With self-interaction taken out, the study in r²SCAN traps an electron 0.91 eV from the conduction-band bottom, at a charge of 0. Methods can differ by half an eV or more on such a carrier, even on one structure."]}, "run_times": {"this_property": ["Our DFT code, r²SCAN DFPT permittivity and Born charges with their ground state (12 atoms, 40 k-points, further k-points of its own for the field's response): 32 s on 16 vCPUs (AMD EPYC).", "Our DFT code, RPA@r²SCAN dielectric matrix at one q-point with its ground state (12 atoms, 3 k-points, 1,555 empty bands, 150 eV screening cutoff): 29 s on 16 vCPUs (AMD EPYC).", "Our DFT code, DD-RSH-CAM single point (12 atoms, 24 k-points): 56 s on 16 vCPUs (AMD EPYC).", "Our DFT code, DD-RSH-CAM's screened stand-in single point with band energies (12 atoms, 24 k-points, bands at 1 k-point): 69 s on 16 vCPUs (AMD EPYC).", "Our DFT code, r²SCAN single point, 2 runs (12 atoms): 15 s (24 k-points) and 19 s (120 k-points) on 4 vCPUs (AMD EPYC).", "Our DFT code, r²SCAN single point with band energies (12 atoms, 24 k-points, bands at 49 k-points): 9 s on 16 vCPUs (Intel Xeon).", "Our DFT code, r²SCAN single point with band energies (12 atoms, 24 k-points, bands at 8 k-points): 12 s on 4 vCPUs (AMD EPYC).", "Our DFT code, HSE06 single point with band energies (12 atoms, 24 k-points, bands at 1 k-point): 77 s on 16 vCPUs (AMD EPYC).", "Our DFT code, r²SCAN single point with band energies (12 atoms, 81 k-points, bands at 4 k-points): 21 s on 4 vCPUs (Intel Xeon).", "Our DFT code, r²SCAN DFPT Γ-point phonons, permittivity and Born charges with their ground state (12 atoms, 40 k-points, further k-points of its own for the field's response): 59 s on 16 vCPUs (AMD EPYC).", "pydefect, finite-size charge corrections, 18 runs: 1 to 3 s each on 4 vCPUs, summing to 37 s.", "Its runs, timed or not, include those on the perfect crystal, and the semilocal search for the defect's structures."]}}